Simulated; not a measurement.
{"series": "dissociative adsorption, as the cover of the other sites changes (reaction: SiH₂Cl₂(g) → SiHCl₂* + H*; crystal: Si; face: (001)-2×1; at the two atoms of one dimer (bare Si and bare Si))", "what_changes": "the cover of the other sites", "about": "These values are gathered from the members' own records, and the series may have further members that aren't given here. A pair of members is compared in the methods that have both. The methods disagree on it if two put it in opposite orders, each by more than any stated margin, and it's otherwise too close to tell if one is within that margin. Signs are counted likewise. A percentage is null where the mean size is within the margin. Agreement between methods doesn't show that they're right.", "quantities": [{"quantity": "the barrier from the lowest earlier minimum on the surface to the saddle, in eV", "methods_and_checks": [{"for": ["Br", "Cl", "H"], "about": "Plane-wave PAW DFT on slabs in the DFT code, with no zero-point terms. A learned potential proposed the structures, r²SCAN+rVV10 converged them, and any other method is a single point on those. This sort of step missed our check against measurements. Against 3 measured activation energies of hydrides' and HCl's sticking on Si(001) and Ge(001), with zero-point terms added and the lowest of our mechanisms for each, r²SCAN+rVV10 was off by 0.33 eV on average (98% of their mean size), and too low in each. On the same structures the error was 0.26 eV (77%) in HSE06-D3(BJ), 0.21 eV (62%) in rev-vdW-DF2, 0.19 eV (57%) in RPBE. An apparent activation energy of sticking is only a rough measure of the saddle's energy from the gas. RPBE has no dispersion term, so can put a state that dispersion binds, as it does a large adsorbed molecule, far too high. The methods' agreement is therefore also counted without it. A value “on a cluster” is a hybrid's on the slab, corrected to the named method on a cluster that is cut from it, and so isn't independent of that hybrid's."}, {"for": ["none"], "about": "Plane-wave PAW DFT on slabs in the DFT code, with no zero-point terms. A learned potential proposed the structures, r²SCAN+rVV10 converged them, and any other method is a single point on those. This sort of step missed our check against measurements. Against 3 measured activation energies of hydrides' and HCl's sticking on Si(001) and Ge(001), with zero-point terms added and the lowest of our mechanisms for each, r²SCAN+rVV10 was off by 0.33 eV on average (98% of their mean size), and too low in each. On the same structures the error was 0.26 eV (77%) in HSE06-D3(BJ), 0.21 eV (62%) in rev-vdW-DF2, 0.19 eV (57%) in RPBE. An apparent activation energy of sticking is only a rough measure of the saddle's energy from the gas. RPBE has no dispersion term, so can put a state that dispersion binds, as it does a large adsorbed molecule, far too high. The methods' agreement is therefore also counted without it."}], "members": [{"member": "Br", "r²SCAN+rVV10": 0.38, "CCSD(T) on a cluster": 0.54, "HSE06-D3(BJ)": 0.41, "rev-vdW-DF2": 0.45, "RPBE": 0.49, "ωB97M-V on a cluster": 0.59}, {"member": "Cl", "r²SCAN+rVV10": 0.34, "CCSD(T) on a cluster": 0.52, "HSE06-D3(BJ)": 0.38, "rev-vdW-DF2": 0.43, "RPBE": 0.48, "ωB97M-V on a cluster": 0.57}, {"member": "H", "r²SCAN+rVV10": 0.11, "CCSD(T) on a cluster": 0.2, "HSE06-D3(BJ)": 0.09, "rev-vdW-DF2": 0.17, "RPBE": 0.22, "ωB97M-V on a cluster": 0.17}, {"member": "none", "note": "Its own record lists a doubt.", "r²SCAN+rVV10": 0.24, "HSE06-D3(BJ)": 0.3, "rev-vdW-DF2": 0.32, "RPBE": 0.08}], "agreement": {"margin": 0.03, "all methods but CCSD(T) on a cluster and RPBE and ωB97M-V on a cluster": {"on_each_member's_sign": {"agree": 4, "disagree": 0}, "on_each_pair's_order": {"agree": 5, "disagree": 0, "too_close_to_tell": 1}}, "all methods": {"on_each_member's_sign": {"agree": 4, "disagree": 0}, "on_each_pair's_order": {"agree": 4, "disagree": 1, "too_close_to_tell": 1}}, "HSE06-D3(BJ) against r²SCAN+rVV10": {"on_each_member's_sign": {"agree": 4, "disagree": 0}, "on_each_pair's_order": {"agree": 5, "disagree": 0, "too_close_to_tell": 1}, "mean_difference": 0.0275, "mean_absolute_difference_as_percent_of_the_mean_size": 14.0, "mean_absolute_difference_in_changes_between_members_as_percent_of_their_mean_size": 27.5}, "rev-vdW-DF2 against r²SCAN+rVV10": {"on_each_member's_sign": {"agree": 4, "disagree": 0}, "on_each_pair's_order": {"agree": 5, "disagree": 0, "too_close_to_tell": 1}, "mean_difference": 0.075, "mean_absolute_difference_as_percent_of_the_mean_size": 28.0, "mean_absolute_difference_in_changes_between_members_as_percent_of_their_mean_size": 11.0}, "RPBE against r²SCAN+rVV10": {"on_each_member's_sign": {"agree": 4, "disagree": 0}, "on_each_pair's_order": {"agree": 4, "disagree": 1, "too_close_to_tell": 1}, "mean_difference": 0.05, "mean_absolute_difference_as_percent_of_the_mean_size": 48.6, "mean_absolute_difference_in_changes_between_members_as_percent_of_their_mean_size": 98.9}, "CCSD(T) on a cluster against r²SCAN+rVV10": {"on_each_member's_sign": {"agree": 3, "disagree": 0}, "on_each_pair's_order": {"agree": 2, "disagree": 0, "too_close_to_tell": 1}, "mean_difference": 0.143, "mean_absolute_difference_as_percent_of_the_mean_size": 51.8, "mean_absolute_difference_in_changes_between_members_as_percent_of_their_mean_size": 33.3}, "ωB97M-V on a cluster against r²SCAN+rVV10": {"on_each_member's_sign": {"agree": 3, "disagree": 0}, "on_each_pair's_order": {"agree": 2, "disagree": 0, "too_close_to_tell": 1}, "mean_difference": 0.167, "mean_absolute_difference_as_percent_of_the_mean_size": 60.2, "mean_absolute_difference_in_changes_between_members_as_percent_of_their_mean_size": 63.0}}}, {"quantity": "the largest rise on the whole way from the reactants to the products, any desorption included, in eV", "methods_and_checks": [{"for": ["Br", "Cl", "H"], "about": "Plane-wave PAW DFT on slabs in the DFT code, with no zero-point terms. A learned potential proposed the structures, r²SCAN+rVV10 converged them, and any other method is a single point on those. This sort of step missed our check against measurements. Against 3 measured activation energies of hydrides' and HCl's sticking on Si(001) and Ge(001), with zero-point terms added and the lowest of our mechanisms for each, r²SCAN+rVV10 was off by 0.33 eV on average (98% of their mean size), and too low in each. On the same structures the error was 0.26 eV (77%) in HSE06-D3(BJ), 0.21 eV (62%) in rev-vdW-DF2, 0.19 eV (57%) in RPBE. An apparent activation energy of sticking is only a rough measure of the saddle's energy from the gas. RPBE has no dispersion term, so can put a state that dispersion binds, as it does a large adsorbed molecule, far too high. The methods' agreement is therefore also counted without it. A value “on a cluster” is a hybrid's on the slab, corrected to the named method on a cluster that is cut from it, and so isn't independent of that hybrid's."}, {"for": ["none"], "about": "Plane-wave PAW DFT on slabs in the DFT code, with no zero-point terms. A learned potential proposed the structures, r²SCAN+rVV10 converged them, and any other method is a single point on those. This sort of step missed our check against measurements. Against 3 measured activation energies of hydrides' and HCl's sticking on Si(001) and Ge(001), with zero-point terms added and the lowest of our mechanisms for each, r²SCAN+rVV10 was off by 0.33 eV on average (98% of their mean size), and too low in each. On the same structures the error was 0.26 eV (77%) in HSE06-D3(BJ), 0.21 eV (62%) in rev-vdW-DF2, 0.19 eV (57%) in RPBE. An apparent activation energy of sticking is only a rough measure of the saddle's energy from the gas. RPBE has no dispersion term, so can put a state that dispersion binds, as it does a large adsorbed molecule, far too high. The methods' agreement is therefore also counted without it."}], "members": [{"member": "Br", "r²SCAN+rVV10": 0.38, "CCSD(T) on a cluster": 0.54, "HSE06-D3(BJ)": 0.41, "rev-vdW-DF2": 0.45, "RPBE": 0.66, "ωB97M-V on a cluster": 0.59}, {"member": "Cl", "r²SCAN+rVV10": 0.34, "CCSD(T) on a cluster": 0.52, "HSE06-D3(BJ)": 0.38, "rev-vdW-DF2": 0.43, "RPBE": 0.54, "ωB97M-V on a cluster": 0.57}, {"member": "H", "r²SCAN+rVV10": 0.11, "CCSD(T) on a cluster": 0.2, "HSE06-D3(BJ)": 0.09, "rev-vdW-DF2": 0.17, "RPBE": 0.37, "ωB97M-V on a cluster": 0.17}, {"member": "none", "note": "Its own record lists a doubt.", "r²SCAN+rVV10": 0.24, "HSE06-D3(BJ)": 0.3, "rev-vdW-DF2": 0.32, "RPBE": 0.35}], "agreement": {"margin": 0.03, "all methods but CCSD(T) on a cluster and RPBE and ωB97M-V on a cluster": {"on_each_member's_sign": {"agree": 4, "disagree": 0}, "on_each_pair's_order": {"agree": 5, "disagree": 0, "too_close_to_tell": 1}}, "all methods": {"on_each_member's_sign": {"agree": 4, "disagree": 0}, "on_each_pair's_order": {"agree": 4, "disagree": 0, "too_close_to_tell": 2}}, "HSE06-D3(BJ) against r²SCAN+rVV10": {"on_each_member's_sign": {"agree": 4, "disagree": 0}, "on_each_pair's_order": {"agree": 5, "disagree": 0, "too_close_to_tell": 1}, "mean_difference": 0.0275, "mean_absolute_difference_as_percent_of_the_mean_size": 14.0, "mean_absolute_difference_in_changes_between_members_as_percent_of_their_mean_size": 27.5}, "rev-vdW-DF2 against r²SCAN+rVV10": {"on_each_member's_sign": {"agree": 4, "disagree": 0}, "on_each_pair's_order": {"agree": 5, "disagree": 0, "too_close_to_tell": 1}, "mean_difference": 0.075, "mean_absolute_difference_as_percent_of_the_mean_size": 28.0, "mean_absolute_difference_in_changes_between_members_as_percent_of_their_mean_size": 11.0}, "RPBE against r²SCAN+rVV10": {"on_each_member's_sign": {"agree": 4, "disagree": 0}, "on_each_pair's_order": {"agree": 5, "disagree": 0, "too_close_to_tell": 1}, "mean_difference": 0.213, "mean_absolute_difference_as_percent_of_the_mean_size": 79.4, "mean_absolute_difference_in_changes_between_members_as_percent_of_their_mean_size": 62.6}, "CCSD(T) on a cluster against r²SCAN+rVV10": {"on_each_member's_sign": {"agree": 3, "disagree": 0}, "on_each_pair's_order": {"agree": 2, "disagree": 0, "too_close_to_tell": 1}, "mean_difference": 0.143, "mean_absolute_difference_as_percent_of_the_mean_size": 51.8, "mean_absolute_difference_in_changes_between_members_as_percent_of_their_mean_size": 33.3}, "ωB97M-V on a cluster against r²SCAN+rVV10": {"on_each_member's_sign": {"agree": 3, "disagree": 0}, "on_each_pair's_order": {"agree": 2, "disagree": 0, "too_close_to_tell": 1}, "mean_difference": 0.167, "mean_absolute_difference_as_percent_of_the_mean_size": 60.2, "mean_absolute_difference_in_changes_between_members_as_percent_of_their_mean_size": 63.0}}}, {"quantity": "the saddle's energy from the gas, in eV", "methods_and_checks": [{"for": ["Br", "Cl", "H"], "about": "Plane-wave PAW DFT on slabs in the DFT code, with no zero-point terms. A learned potential proposed the structures, r²SCAN+rVV10 converged them, and any other method is a single point on those. This sort of step missed our check against measurements. Against 3 measured activation energies of hydrides' and HCl's sticking on Si(001) and Ge(001), with zero-point terms added and the lowest of our mechanisms for each, r²SCAN+rVV10 was off by 0.33 eV on average (98% of their mean size), and too low in each. On the same structures the error was 0.26 eV (77%) in HSE06-D3(BJ), 0.21 eV (62%) in rev-vdW-DF2, 0.19 eV (57%) in RPBE. An apparent activation energy of sticking is only a rough measure of the saddle's energy from the gas. RPBE has no dispersion term, so can put a state that dispersion binds, as it does a large adsorbed molecule, far too high. The methods' agreement is therefore also counted without it. A value “on a cluster” is a hybrid's on the slab, corrected to the named method on a cluster that is cut from it, and so isn't independent of that hybrid's."}, {"for": ["none"], "about": "Plane-wave PAW DFT on slabs in the DFT code, with no zero-point terms. A learned potential proposed the structures, r²SCAN+rVV10 converged them, and any other method is a single point on those. This sort of step missed our check against measurements. Against 3 measured activation energies of hydrides' and HCl's sticking on Si(001) and Ge(001), with zero-point terms added and the lowest of our mechanisms for each, r²SCAN+rVV10 was off by 0.33 eV on average (98% of their mean size), and too low in each. On the same structures the error was 0.26 eV (77%) in HSE06-D3(BJ), 0.21 eV (62%) in rev-vdW-DF2, 0.19 eV (57%) in RPBE. An apparent activation energy of sticking is only a rough measure of the saddle's energy from the gas. RPBE has no dispersion term, so can put a state that dispersion binds, as it does a large adsorbed molecule, far too high. The methods' agreement is therefore also counted without it."}], "members": [{"member": "Br", "r²SCAN+rVV10": -0.28, "CCSD(T) on a cluster": -0.16, "HSE06-D3(BJ)": -0.45, "rev-vdW-DF2": -0.19, "RPBE": 0.66, "ωB97M-V on a cluster": -0.24}, {"member": "Cl", "r²SCAN+rVV10": -0.3, "CCSD(T) on a cluster": -0.15, "HSE06-D3(BJ)": -0.44, "rev-vdW-DF2": -0.21, "RPBE": 0.54, "ωB97M-V on a cluster": -0.23}, {"member": "H", "r²SCAN+rVV10": -0.23, "CCSD(T) on a cluster": -0.1, "HSE06-D3(BJ)": -0.4, "rev-vdW-DF2": -0.16, "RPBE": 0.37, "ωB97M-V on a cluster": -0.23}, {"member": "none", "note": "Its own record lists a doubt.", "r²SCAN+rVV10": -0.25, "HSE06-D3(BJ)": -0.39, "rev-vdW-DF2": -0.17, "RPBE": 0.35}], "agreement": {"margin": 0.03, "all methods but CCSD(T) on a cluster and RPBE and ωB97M-V on a cluster": {"on_each_member's_sign": {"agree": 4, "disagree": 0}, "on_each_pair's_order": {"agree": 2, "disagree": 0, "too_close_to_tell": 4}}, "all methods": {"on_each_member's_sign": {"agree": 0, "disagree": 4}, "on_each_pair's_order": {"agree": 0, "disagree": 4, "too_close_to_tell": 2}}, "HSE06-D3(BJ) against r²SCAN+rVV10": {"on_each_member's_sign": {"agree": 4, "disagree": 0}, "on_each_pair's_order": {"agree": 3, "disagree": 0, "too_close_to_tell": 3}, "mean_difference": -0.155, "mean_absolute_difference_as_percent_of_the_mean_size": 58.5, "mean_absolute_difference_in_changes_between_members_as_percent_of_their_mean_size": 50.0}, "rev-vdW-DF2 against r²SCAN+rVV10": {"on_each_member's_sign": {"agree": 4, "disagree": 0}, "on_each_pair's_order": {"agree": 2, "disagree": 0, "too_close_to_tell": 4}, "mean_difference": 0.0825, "mean_absolute_difference_as_percent_of_the_mean_size": 31.1, "mean_absolute_difference_in_changes_between_members_as_percent_of_their_mean_size": 29.2}, "RPBE against r²SCAN+rVV10": {"on_each_member's_sign": {"agree": 0, "disagree": 4}, "on_each_pair's_order": {"agree": 0, "disagree": 3, "too_close_to_tell": 3}, "mean_difference": 0.745, "mean_absolute_difference_as_percent_of_the_mean_size": 281.1, "mean_absolute_difference_in_changes_between_members_as_percent_of_their_mean_size": 525.0}, "CCSD(T) on a cluster against r²SCAN+rVV10": {"on_each_member's_sign": {"agree": 3, "disagree": 0}, "on_each_pair's_order": {"agree": 2, "disagree": 0, "too_close_to_tell": 1}, "mean_difference": 0.133, "mean_absolute_difference_as_percent_of_the_mean_size": 49.4, "mean_absolute_difference_in_changes_between_members_as_percent_of_their_mean_size": 42.9}, "ωB97M-V on a cluster against r²SCAN+rVV10": {"on_each_member's_sign": {"agree": 3, "disagree": 0}, "on_each_pair's_order": {"agree": 0, "disagree": 0, "too_close_to_tell": 3}, "mean_difference": 0.0367, "mean_absolute_difference_as_percent_of_the_mean_size": 13.6, "mean_absolute_difference_in_changes_between_members_as_percent_of_their_mean_size": 100.0}}}, {"quantity": "the adsorption energy, in eV", "methods_and_checks": [{"for": ["Br", "Cl", "H"], "about": "Plane-wave PAW DFT on slabs in the DFT code, with no zero-point terms. A learned potential proposed the structures, r²SCAN+rVV10 converged them, and any other method is a single point on those. This sort of step missed our check against measurements. Against 3 measured activation energies of hydrides' and HCl's sticking on Si(001) and Ge(001), with zero-point terms added and the lowest of our mechanisms for each, r²SCAN+rVV10 was off by 0.33 eV on average (98% of their mean size), and too low in each. On the same structures the error was 0.26 eV (77%) in HSE06-D3(BJ), 0.21 eV (62%) in rev-vdW-DF2, 0.19 eV (57%) in RPBE. An apparent activation energy of sticking is only a rough measure of the saddle's energy from the gas. RPBE has no dispersion term, so can put a state that dispersion binds, as it does a large adsorbed molecule, far too high. The methods' agreement is therefore also counted without it. A value “on a cluster” is a hybrid's on the slab, corrected to the named method on a cluster that is cut from it, and so isn't independent of that hybrid's."}, {"for": ["none"], "about": "Plane-wave PAW DFT on slabs in the DFT code, with no zero-point terms. A learned potential proposed the structures, r²SCAN+rVV10 converged them, and any other method is a single point on those. This sort of step missed our check against measurements. Against 3 measured activation energies of hydrides' and HCl's sticking on Si(001) and Ge(001), with zero-point terms added and the lowest of our mechanisms for each, r²SCAN+rVV10 was off by 0.33 eV on average (98% of their mean size), and too low in each. On the same structures the error was 0.26 eV (77%) in HSE06-D3(BJ), 0.21 eV (62%) in rev-vdW-DF2, 0.19 eV (57%) in RPBE. An apparent activation energy of sticking is only a rough measure of the saddle's energy from the gas. RPBE has no dispersion term, so can put a state that dispersion binds, as it does a large adsorbed molecule, far too high. The methods' agreement is therefore also counted without it."}], "members": [{"member": "Br", "r²SCAN+rVV10": -0.65, "CCSD(T) on a cluster": -0.7, "HSE06-D3(BJ)": -0.86, "rev-vdW-DF2": -0.64, "RPBE": 0.17, "ωB97M-V on a cluster": -0.83}, {"member": "Cl", "r²SCAN+rVV10": -0.65, "CCSD(T) on a cluster": -0.67, "HSE06-D3(BJ)": -0.83, "rev-vdW-DF2": -0.64, "RPBE": 0.06, "ωB97M-V on a cluster": -0.8}, {"member": "H", "r²SCAN+rVV10": -0.35, "CCSD(T) on a cluster": -0.3, "HSE06-D3(BJ)": -0.49, "rev-vdW-DF2": -0.33, "RPBE": 0.15, "ωB97M-V on a cluster": -0.4}, {"member": "none", "note": "Its own record lists a doubt.", "r²SCAN+rVV10": -0.49, "HSE06-D3(BJ)": -0.68, "rev-vdW-DF2": -0.49, "RPBE": 0.27}], "agreement": {"margin": 0.03, "all methods but CCSD(T) on a cluster and RPBE and ωB97M-V on a cluster": {"on_each_member's_sign": {"agree": 4, "disagree": 0}, "on_each_pair's_order": {"agree": 5, "disagree": 0, "too_close_to_tell": 1}}, "all methods": {"on_each_member's_sign": {"agree": 0, "disagree": 4}, "on_each_pair's_order": {"agree": 3, "disagree": 1, "too_close_to_tell": 2}}, "HSE06-D3(BJ) against r²SCAN+rVV10": {"on_each_member's_sign": {"agree": 4, "disagree": 0}, "on_each_pair's_order": {"agree": 5, "disagree": 0, "too_close_to_tell": 1}, "mean_difference": -0.18, "mean_absolute_difference_as_percent_of_the_mean_size": 33.6, "mean_absolute_difference_in_changes_between_members_as_percent_of_their_mean_size": 20.8}, "rev-vdW-DF2 against r²SCAN+rVV10": {"on_each_member's_sign": {"agree": 4, "disagree": 0}, "on_each_pair's_order": {"agree": 5, "disagree": 0, "too_close_to_tell": 1}, "mean_difference": 0.01, "mean_absolute_difference_as_percent_of_the_mean_size": 1.9, "mean_absolute_difference_in_changes_between_members_as_percent_of_their_mean_size": 5.7}, "RPBE against r²SCAN+rVV10": {"on_each_member's_sign": {"agree": 0, "disagree": 4}, "on_each_pair's_order": {"agree": 3, "disagree": 1, "too_close_to_tell": 2}, "mean_difference": 0.698, "mean_absolute_difference_as_percent_of_the_mean_size": 130.4, "mean_absolute_difference_in_changes_between_members_as_percent_of_their_mean_size": 95.3}, "CCSD(T) on a cluster against r²SCAN+rVV10": {"on_each_member's_sign": {"agree": 3, "disagree": 0}, "on_each_pair's_order": {"agree": 2, "disagree": 0, "too_close_to_tell": 1}, "mean_difference": -0.00667, "mean_absolute_difference_as_percent_of_the_mean_size": 7.3, "mean_absolute_difference_in_changes_between_members_as_percent_of_their_mean_size": 33.3}, "ωB97M-V on a cluster against r²SCAN+rVV10": {"on_each_member's_sign": {"agree": 3, "disagree": 0}, "on_each_pair's_order": {"agree": 2, "disagree": 0, "too_close_to_tell": 1}, "mean_difference": -0.127, "mean_absolute_difference_as_percent_of_the_mean_size": 23.0, "mean_absolute_difference_in_changes_between_members_as_percent_of_their_mean_size": 43.3}}}, {"quantity": "the reaction energy, in eV", "methods_and_checks": [{"for": ["Br", "Cl", "H"], "about": "Plane-wave PAW DFT on slabs in the DFT code, with no zero-point terms. A learned potential proposed the structures, r²SCAN+rVV10 converged them, and any other method is a single point on those. This sort of step missed our check against measurements. Against 3 measured activation energies of hydrides' and HCl's sticking on Si(001) and Ge(001), with zero-point terms added and the lowest of our mechanisms for each, r²SCAN+rVV10 was off by 0.33 eV on average (98% of their mean size), and too low in each. On the same structures the error was 0.26 eV (77%) in HSE06-D3(BJ), 0.21 eV (62%) in rev-vdW-DF2, 0.19 eV (57%) in RPBE. An apparent activation energy of sticking is only a rough measure of the saddle's energy from the gas. RPBE has no dispersion term, so can put a state that dispersion binds, as it does a large adsorbed molecule, far too high. The methods' agreement is therefore also counted without it. A value “on a cluster” is a hybrid's on the slab, corrected to the named method on a cluster that is cut from it, and so isn't independent of that hybrid's."}, {"for": ["none"], "about": "Plane-wave PAW DFT on slabs in the DFT code, with no zero-point terms. A learned potential proposed the structures, r²SCAN+rVV10 converged them, and any other method is a single point on those. This sort of step missed our check against measurements. Against 3 measured activation energies of hydrides' and HCl's sticking on Si(001) and Ge(001), with zero-point terms added and the lowest of our mechanisms for each, r²SCAN+rVV10 was off by 0.33 eV on average (98% of their mean size), and too low in each. On the same structures the error was 0.26 eV (77%) in HSE06-D3(BJ), 0.21 eV (62%) in rev-vdW-DF2, 0.19 eV (57%) in RPBE. An apparent activation energy of sticking is only a rough measure of the saddle's energy from the gas. RPBE has no dispersion term, so can put a state that dispersion binds, as it does a large adsorbed molecule, far too high. The methods' agreement is therefore also counted without it."}], "members": [{"member": "Br", "r²SCAN+rVV10": -2.23, "CCSD(T) on a cluster": -2.25, "HSE06-D3(BJ)": -2.37, "rev-vdW-DF2": -1.99, "RPBE": -1.08, "ωB97M-V on a cluster": -2.29}, {"member": "Cl", "r²SCAN+rVV10": -2.33, "CCSD(T) on a cluster": -2.32, "HSE06-D3(BJ)": -2.45, "rev-vdW-DF2": -2.1, "RPBE": -1.29, "ωB97M-V on a cluster": -2.36}, {"member": "H", "r²SCAN+rVV10": -2.48, "CCSD(T) on a cluster": -2.48, "HSE06-D3(BJ)": -2.62, "rev-vdW-DF2": -2.28, "RPBE": -1.7, "ωB97M-V on a cluster": -2.54}, {"member": "none", "note": "Its own record lists a doubt. In RPBE another of its products lies lower.", "r²SCAN+rVV10": -2.47, "HSE06-D3(BJ)": -2.61, "rev-vdW-DF2": -2.27, "RPBE": -1.6}], "agreement": {"margin": 0.03, "all methods but CCSD(T) on a cluster and RPBE and ωB97M-V on a cluster": {"on_each_member's_sign": {"agree": 4, "disagree": 0}, "on_each_pair's_order": {"agree": 5, "disagree": 0, "too_close_to_tell": 1}}, "all methods": {"on_each_member's_sign": {"agree": 4, "disagree": 0}, "on_each_pair's_order": {"agree": 5, "disagree": 0, "too_close_to_tell": 1}}, "HSE06-D3(BJ) against r²SCAN+rVV10": {"on_each_member's_sign": {"agree": 4, "disagree": 0}, "on_each_pair's_order": {"agree": 5, "disagree": 0, "too_close_to_tell": 1}, "mean_difference": -0.135, "mean_absolute_difference_as_percent_of_the_mean_size": 5.7, "mean_absolute_difference_in_changes_between_members_as_percent_of_their_mean_size": 6.7}, "rev-vdW-DF2 against r²SCAN+rVV10": {"on_each_member's_sign": {"agree": 4, "disagree": 0}, "on_each_pair's_order": {"agree": 5, "disagree": 0, "too_close_to_tell": 1}, "mean_difference": 0.218, "mean_absolute_difference_as_percent_of_the_mean_size": 9.1, "mean_absolute_difference_in_changes_between_members_as_percent_of_their_mean_size": 16.9}, "RPBE against r²SCAN+rVV10": {"on_each_member's_sign": {"agree": 4, "disagree": 0}, "on_each_pair's_order": {"agree": 5, "disagree": 0, "too_close_to_tell": 1}, "mean_difference": 0.96, "mean_absolute_difference_as_percent_of_the_mean_size": 40.4, "mean_absolute_difference_in_changes_between_members_as_percent_of_their_mean_size": 143.8}, "CCSD(T) on a cluster against r²SCAN+rVV10": {"on_each_member's_sign": {"agree": 3, "disagree": 0}, "on_each_pair's_order": {"agree": 3, "disagree": 0}, "mean_difference": -0.00333, "mean_absolute_difference_as_percent_of_the_mean_size": 0.4, "mean_absolute_difference_in_changes_between_members_as_percent_of_their_mean_size": 12.0}, "ωB97M-V on a cluster against r²SCAN+rVV10": {"on_each_member's_sign": {"agree": 3, "disagree": 0}, "on_each_pair's_order": {"agree": 3, "disagree": 0}, "mean_difference": -0.05, "mean_absolute_difference_as_percent_of_the_mean_size": 2.1, "mean_absolute_difference_in_changes_between_members_as_percent_of_their_mean_size": 12.0}}}]}